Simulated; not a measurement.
{"formula": "Tl3Ce3VSe8", "space_group": "R-3m", "property": "electric field gradients and quadrupole couplings", "method": {"name": "r²SCAN+rVV10", "program": "dft", "known_error": "In our tests on 74 crystals, none a known magnet or with a U, 83 quadrupole couplings lay typically 10% from the measured ones, but small ones can be far off, and in four salts with nearly degenerate d orbitals Fe's Mössbauer splittings were mostly 1.6 to 3 times too large."}, "notes": ["Spin–orbit coupling is left out, which can move the gradients at and beside Tl and Ce. In our tests it moved some heavy elements' by next to nothing, and Bi's in Bi₂Se₃ by over half.", "The gradients are those of the magnetic state, whose order, uneven filling of the orbitals or slight distortion can give a site a gradient or an asymmetry that the structure's symmetry forbids.", "The remaining notes are on the crystal's structure and ground state.", "r²SCAN leaves the 4f electron of trivalent Ce at the Fermi level, which can make an insulator a metal. A partly filled 4f shell has several states in r²SCAN, and a calculation can end in one that is up to 0.1 eV per atom above the lowest.", "Without a U, r²SCAN+rVV10 can turn an insulating sulfide or selenide with moments into a metal, as r²SCAN did GaV₄S₈ in our tests, though most such metals had no gap in HSE06 either.", "r²SCAN+rVV10 can give a metal moments that are too large, or that the real one lacks, and can choose the wrong order."], "caution": "Some of these results are doubtful; see the notes after them.", "values": {"sites": null}, "structure": {"cell": {"a": 8.304, "c": 23.071}, "sites": [["Tl", "9d", 0.5, 0, 0.5], ["Ce", "9e", 0.5, 0, 0], ["V", "3a", 0, 0, 0], ["Se", "6c", 0, 0, 0.2618], ["Se", "18h", 0.1528, 0.8472, 0.0652]], "relaxed_in": "r²SCAN+rVV10", "starting_structure": "a calculated one from the Alexandria database"}, "ground_state": {"method": "r²SCAN+rVV10", "program": "dft", "energy_above_hull_meV_per_atom": 74, "magnetic_order": "ferromagnetic", "kind_of_order_is_decided_in_this_method": false}, "notes_on_the_results": {"notes": ["The gradients are for atoms at rest. Vzz is the tensor's principal value of largest size, in 10²¹ V/m², and η its asymmetry. C_Q is the size of eQVzz/h, for ⁵¹V, which has spin 7/2 and Q = −52 mb (Stone, IAEA, INDC(NDS)-0833, 2021). A site's number counts its element's sites in the structure's order. None is given as a value, since a gradient at V didn't settle.", "The gradient at V didn't settle, since its Vzz of about −3.47 changes by 7.91 on a coarser mesh of k-points.", "Vzz at other sites: Tl −8.08, Ce +7.21, Se1 +4.30, Se2 +2.57 (with η = 0.88, so of unsure sign). Vzz at Ce is unsure, since the f shell may be partly filled, and this calculation can't be relied on for which of its orbitals are filled. Vzz at Se2 is unsure, since it changes much with the k-points.", "At another element's site that isn't called unsure, a coarser mesh of k-points may change the gradient by up to a quarter, or by 0.04 × 10²¹ V/m² where it is small.", "The remaining notes are on the crystal's structure and ground state.", "The magnetic order is undecided, since the states that were compared may fill their orbitals differently.", "The V ions lie on a symmetry axis and, by a rough count from the net moment, may have their d level partly filled. Uniform strains that split it led to no clearly lower state, but no run started from a Jahn–Teller distortion that alternates from ion to ion. So r²SCAN+rVV10 could have missed a gap that needs such a distortion, or an order of the orbitals or charges."]}, "run_times": {"this_property": ["r²SCAN+rVV10 single point with electric field gradients, 2 runs (15 atoms, spin-polarised): 3.9 min (6×6×6 k-mesh) and 5.8 min (448 k-points) on 16 vCPUs (Intel Xeon)."]}}